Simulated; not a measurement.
{"formula": "Co2RuTa4Se12", "space_group": "C2/m", "property": "relaxed structure and formation energy", "method": {"name": "r²SCAN+rVV10", "program": "dft", "known_error": "On layered crystals in our tests, it missed measured formation enthalpies by 0.08 eV per atom and volumes by 1.9% on average. Its competing phases and elements may have used any of our builds. Put on one zero, their energies agreed within 0.13 meV per atom in nine of ten, but about one magnetic run in fifty ended in another state."}, "notes": ["The values with spin–orbit coupling rest on a further run, with no atom moved and the spins started along c. All the others leave it out.", "The hull is built from a list of measured and predicted phases of these elements, in the same method. Most of those were relaxed by a learned potential and then loosely by DFT, which in a few left the potential's cell as it was.", "In our tests the cohesive energies of 22 transition metals missed by 0.4 eV per atom on average, and a compound carries its elements' errors in proportion.", "The states at the Fermi level are averaged over about 0.1 eV.", "A label such as Ta1 counts that element's sites, in the structure's order.", "Our list of phases has no other structure of this formula, so none was compared.", "The magnetic orders were compared without spin–orbit coupling, which is strong on Ru, and can change which is lowest.", "r²SCAN+rVV10 can give a metal moments that are too large, or that the real one lacks, and can choose the wrong order."], "caution": "Some of these results are doubtful; see the notes after them.", "structure": {"cell": {"a": 13.265, "b": 3.375, "c": 19.212, "beta": 110.72}, "sites": [["Co", "4i", 0.2308, 0, 0.2831], ["Ru", "2a", 0, 0, 0], ["Ta", "4i", 0.255, 0, 0.5947], ["Ta", "4i", 0.3783, 0, 0.8539], ["Se", "4i", 0.0374, 0, 0.8845], ["Se", "4i", 0.1308, 0, 0.4486], ["Se", "4i", 0.194, 0, 0.0722], ["Se", "4i", 0.1869, 0, 0.7638], ["Se", "4i", 0.3811, 0, 0.3955], ["Se", "4i", 0.3998, 0, 0.7222]], "relaxed_in": "r²SCAN+rVV10", "before_relaxation": {"source": "a calculated one from the Open Quantum Materials Database", "space_group": "C2/m", "cell": {"a": 13.88, "b": 3.389, "c": 19.362, "beta": 111}, "sites": [["Co", "4i", 0.229, 0, 0.2831], ["Ru", "2a", 0, 0, 0], ["Ta", "4i", 0.2545, 0, 0.5944], ["Ta", "4i", 0.3799, 0, 0.854], ["Se", "4i", 0.0336, 0, 0.8838], ["Se", "4i", 0.1342, 0, 0.4485], ["Se", "4i", 0.1874, 0, 0.0707], ["Se", "4i", 0.1936, 0, 0.7654], ["Se", "4i", 0.3768, 0, 0.3947], ["Se", "4i", 0.397, 0, 0.722]]}}, "values": {"formation_energy_eV_per_atom": -0.71, "energy_above_hull_meV_per_atom": 44, "cohesive_energy_eV_per_atom": 5.05, "band_gap_eV": 0.0, "states_at_fermi_level_per_eV_per_atom": 0.22, "unenhanced_sommerfeld_coefficient_mJ_per_K2_per_mol_of_atoms": 0.53, "density_g_per_cm3": 7.8, "volume_Å3_per_atom": 21.17, "magnetic_order": "ferromagnetic", "kind_of_order_is_decided_in_this_method": false, "net_moment_μB_per_formula_unit": 1.33, "formation_energy_with_spin_orbit_eV_per_atom": -0.708, "band_gap_with_spin_orbit_eV": 0.0, "states_at_fermi_level_with_spin_orbit_per_eV_per_atom": 0.24, "dimensions_of_bonding": 2, "is_polar": false, "nearest_neighbours_Å": {"Co–Se": 2.36, "Ru–Se": 2.44, "Ta–Se": 2.52}, "neighbours": {"Co": "5 Se (3 at 2.36 and 2 at 2.39 Å) and 4 Ta (2 at 2.84 and 2 at 3.03 Å) [distorted CoSe₅ square pyramid]", "Ru": "4 Se (2 at 2.44 and 2 at 2.45 Å) and 4 Ta at 3.18 Å [RuSe₄ square]", "Ta1": "6 Se at 2.52 to 2.71 Å, 2 Co at 2.84 Å and 2 Ta at 3.37 Å [TaSe₆ octahedron, angles 81 to 104°]", "Ta2": "6 Se (1 at 2.52, 4 at 2.60 and 1 at 2.65 Å), 2 Co at 3.03 Å, 2 Ru at 3.18 Å and 2 Ta at 3.37 Å [TaSe₆ trigonal prism]", "Se1 and Se3": "1 Ru at 2.44 to 2.45 Å and 2 Ta at 2.60 Å", "Se2": "3 Ta (2 at 2.59 and 1 at 2.71 Å)", "Se4": "2 Co at 2.36 Å and 1 Ta at 2.52 Å", "Se5": "1 Co at 2.36 Å and 2 Ta at 2.53 Å", "Se6": "2 Co at 2.39 Å and 2 Ta at 2.52 and 2.65 Å"}, "shortest_distances_of_other_pairs_Å": {"Co–Co": 3.37, "Ru–Ru": 3.37}, "lowest_mixture_of_other_formulas": [{"formula": "CoTa2Se5", "space_group": "Cmcm", "share_of_atoms": 0.842, "formation_energy_eV_per_atom": -0.792, "structure_is_by_analogy": true}, {"formula": "RuSe2", "space_group": "Pa-3", "share_of_atoms": 0.158, "formation_energy_eV_per_atom": -0.55, "structure_is_from": "the Materials Project"}], "energy_above_that_mixture_meV_per_atom": 44}, "notes_on_the_results": {"notes": ["DFT reaches this structure both by itself and after a learned potential has taken the relaxation's first steps. No distortion of lower symmetry was looked for, except any that an order of spins or orbitals brings, so the crystal may be unstable against one.", "Through its 5 Se, Co shares edges with 2 Co and 4 Ta. Through its 4 Se, Ru shares edges with 4 Ta. Through its 6 Se, Ta1 shares edges with 2 Co and 4 Ta, and a corner with 1 Ta (Ta–Se–Ta 129°). Through its 6 Se, Ta2 shares edges with 2 Co, 2 Ru and 2 Ta, and a corner with 1 Ta (Ta–Se–Ta 129°).", "The strongest bonds, judged by their lengths, form layers, and the shortest contact between those is Se–Se at 3.53 Å.", "The formation energy is relative to ferromagnetic fcc Co (lower in r²SCAN+rVV10 than its usual form), hcp Ru, bcc Ta and trigonal Se.", "The magnetic order is undecided, since the lowest states are too close to rank with confidence."]}, "run_times": {"relaxation_and_ground_state": ["The learned potential PET-OMat, first guess at the structure, which DFT may not use (19 atoms): 11 s on 4 vCPUs (Intel Xeon).", "r²SCAN+rVV10 single point, 23 runs: from 10 s (19 atoms, 108 k-points, light settings) to 3.9 min (76 atoms, 36 k-points, spin-polarised, light settings) on 16 vCPUs, summing to 23 min.", "r²SCAN+rVV10 relaxation, 6 runs (spin-polarised): from 26 s (19 atoms, 45 k-points, 6 steps) to 8.7 min (38 atoms, 160 k-points, 6 steps) on 16 vCPUs, summing to 18 min.", "r²SCAN+rVV10 single point with band energies (19 atoms, 320 k-points, bands at 177 k-points, spin-polarised): 76 s on 16 vCPUs (AMD EPYC).", "r²SCAN+rVV10 single point with density of states (19 atoms, 100 k-points, 800-point k-mesh for the density of states, spin-polarised): 46 s on 16 vCPUs (AMD EPYC).", "r²SCAN+rVV10+SOC single point with density of states (19 atoms, 100 k-points, 800-point k-mesh for the density of states): 2.9 min on 16 vCPUs (AMD EPYC).", "Together these used 12 vCPU-hours."]}}